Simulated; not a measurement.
{"formula": "Fr2PdP2", "space_group": "Cmcm", "property": "spin–orbit splittings at the band edges", "method": {"name": "r²SCAN with spin–orbit coupling", "program": "dft", "known_error": "In our tests on 11 semiconductors with no atom heavier than tellurium, r²SCAN's split-off energies were typically 5% under the measured ones (in Carrier and Wei, arXiv:cond-mat/0403409), while its gaps are usually too narrow, and its spin splittings have had only one test against measurement (Sakano et al., arXiv:1205.3005)."}, "notes": ["The bands, and so the gap, were made self-consistent with spin–orbit coupling, with no atom moved.", "The crystal has an inversion, which with time reversal keeps every level twofold, so no band's spins are split.", "Coordinates of k are in the reciprocal axes of the conventional cell.", "The remaining notes are on the crystal's structure and ground state.", "Nearly all the compounds of Fr from which the hull is built are copies of like elements' compounds, so a missing competing phase is likelier than usual."], "caution": "The crystal's structure or ground state is in some doubt; see the notes after the results.", "structure": {"cell": {"a": 6.966, "b": 15.027, "c": 6.226}, "sites": [["Fr", "4c", 0, 0.2143, 0.25], ["Fr", "4c", 0, 0.5861, 0.25], ["Pd", "4a", 0, 0, 0], ["P", "8g", 0.1555, 0.9014, 0.25]], "relaxed_in": "r²SCAN+rVV10", "starting_structure": "a guess, made by putting other elements into another crystal's structure, with its cell estimated from like compounds, by learned potentials and a fit to DFT's volumes"}, "values": {"r²SCAN_gap_without_the_coupling_eV": 1.05, "r²SCAN_gap_with_the_coupling_eV": 1.05, "valence_top_at": "near k = (0, 0, 0.48)", "conduction_bottom_at": "near k = (0.37, 1, 0.3)", "valence_spin_splitting_meV": 0, "valence_spin_splitting_coefficient_α_eV_Å": 0, "conduction_spin_splitting_meV": 0, "conduction_spin_splitting_coefficient_α_eV_Å": 0}, "ground_state": {"method": "r²SCAN+rVV10", "program": "dft", "energy_above_hull_meV_per_atom": 0, "magnetic_order": "none"}, "notes_on_the_results": {"notes": ["Without the coupling, neither edge is a threefold level that lies clear of the other bands, so no split-off energy is given.", "The remaining notes are on the crystal's structure and ground state.", "At its size, the gap in r²SCAN+rVV10 is typically 20 to 40% too narrow, by our tests, and can be under half the real one."]}, "run_times": {"this_property": ["r²SCAN single point, 2 runs (10 atoms): 14 s (36 k-points) and 50 s (120 k-points) on 4 vCPUs (Intel Xeon).", "r²SCAN single point with band energies, 3 runs (10 atoms, 36 k-points): from 19 s (bands at 22 k-points) to 64 s (bands at 52 k-points) on 4 vCPUs (Intel Xeon), summing to 2.4 min.", "r²SCAN+SOC single point with band energies (10 atoms, 36 k-points, with a search for the band edges over many further k-points): 7.8 min on 16 vCPUs (Intel Xeon).", "Together these used 2.3 vCPU-hours."]}}